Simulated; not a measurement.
{"formula": "CeCr4Am3O12", "space_group": "Pm", "property": "magnetic ground state among collinear orders", "method": {"name": "r²SCAN+U (U = 1 eV on Ce and 1 eV on Cr)", "program": "dft", "known_error": "On oxides and halides with a U in our tests, it told rightly whether a magnet has a net moment or is an antiferromagnet in 158 of 184, missed measured ordered moments by 0.3 μB on average, and gave an order to 10 of 11 that really have none."}, "notes": ["The moments are spins alone, and a site's is that within a sphere whose radius is about 0.4 of its atom's shortest bond.", "A label such as Cr1 counts that element's sites, in the structure's order.", "The values with spin–orbit coupling rest on a further run, with no atom moved and the spins started along c. All the others leave it out. A small change in Ce's spin doesn't show that the coupling matters little.", "The polarisation is averaged over about 0.1 eV.", "One compound that might be among its lowest competing phases, Ce₅Am₁₁O₂₄ (structure by analogy, space group P1, with 40 atoms in its primitive cell), went uncalculated, so the energy above the hull may be too low.", "Nearly all the compounds of Am from which the hull is built are copies of like elements' compounds, so a missing competing phase is likelier than usual.", "A partly filled 5f shell has several states in r²SCAN, and a calculation can end in one that is up to 0.1 eV per atom above the lowest, with another gap and another ranking of the magnetic orders. In our tests against measurement, r²SCAN bound trivalent americium too weakly, by about 0.8 eV for each Am atom, and tetravalent by 0.4. So it can make americium divalent where it really isn't.", "The moments on americium are the spins alone, without the orbital moment. In trivalent americium, the usual kind, the orbital moment cancels the spin, so americium may really have no moment.", "The fillings of the 5f orbitals in these states weren't compared, so some of the difference between them may not be a coupling of the spins.", "The electrons with a U may settle in several states, and this is the lowest that a search found in this cell. The moment on Ce is the spin alone, without the orbital moment, which opposes the spin and is usually larger.", "The ground state's two gaps alone don't show whether spin–orbit coupling has inverted the bands."], "caution": "Some of these results are doubtful; see the notes after them.", "values": {"magnetic_order": "ferrimagnetic", "kind_of_order_is_decided_in_this_method": false, "net_moment_μB_per_formula_unit": 19.0, "magnetisation_T": 0.96, "site_moments_μB": {"Ce": 0.87, "Cr1": [2.37, -2.37], "Cr2": [2.37, -2.37], "Am1": 5.49, "Am2": 5.47, "Am3": 5.47, "O6": -0.03, "O7": -0.03}, "spin_polarisation_at_fermi_level_percent": 100, "whole_band_gap_of_the_insulating_spin_eV": 2.95, "with_spin_orbit": {"sizes_of_spin_moments_μB": {"Ce": 0.89, "Cr": 2.36, "Am": 5.28}, "net_spin_moment_μB_per_formula_unit": 18.49}, "without_it_on_the_same_k_points": {"sizes_of_spin_moments_μB": {"Ce": 0.87, "Cr": 2.36, "Am": 5.48}, "net_spin_moment_μB_per_formula_unit": 19.0}, "list_of_orders": [{"order": "the ground state's order (spins opposed in half of the Am2–Cr1 pairs at 3.20 Å, none of the Am2–Am3 pairs at 3.84 Å, all of the Cr1–Cr2 pairs at 3.86 Å, all of the Cr2–Cr2 pairs at 3.87 Å, all of the Cr1–Cr1 pairs at 3.87 Å, none of the Am1–Am3 pairs at 3.90 Å and none of the Am1–Ce pairs at 3.82 Å)", "energy_meV_per_magnetic_atom": -36}, {"order": "spins opposed in half of the Am2–Cr1 pairs at 3.20 Å, all of the Am2–Am3 pairs at 3.84 Å, all of the Cr1–Cr2 pairs at 3.86 Å, all of the Cr2–Cr2 pairs at 3.87 Å, all of the Cr1–Cr1 pairs at 3.87 Å, all of the Am1–Am3 pairs at 3.90 Å and none of the Am1–Ce pairs at 3.82 Å", "energy_meV_per_magnetic_atom": -35}, {"order": "spins opposed in half of the Am2–Cr1 pairs at 3.20 Å, none of the Am2–Am3 pairs at 3.84 Å, all of the Cr1–Cr2 pairs at 3.86 Å, all of the Cr2–Cr2 pairs at 3.87 Å, all of the Cr1–Cr1 pairs at 3.87 Å, none of the Am1–Am3 pairs at 3.90 Å and all of the Am1–Ce pairs at 3.82 Å", "energy_meV_per_magnetic_atom": -33}, {"order": "Ce and Am opposed to Cr (spins opposed in all of the Am2–Cr1 pairs at 3.20 Å, none of the Am2–Am3 pairs at 3.84 Å, none of the Cr1–Cr2 pairs at 3.86 Å, none of the Cr2–Cr2 pairs at 3.87 Å, none of the Cr1–Cr1 pairs at 3.87 Å, none of the Am1–Am3 pairs at 3.90 Å and none of the Am1–Ce pairs at 3.82 Å)", "energy_meV_per_magnetic_atom": -24}, {"order": "Am opposed to Ce and Cr (spins opposed in all of the Am2–Cr1 pairs at 3.20 Å, none of the Am2–Am3 pairs at 3.84 Å, none of the Cr1–Cr2 pairs at 3.86 Å, none of the Cr2–Cr2 pairs at 3.87 Å, none of the Cr1–Cr1 pairs at 3.87 Å, none of the Am1–Am3 pairs at 3.90 Å and all of the Am1–Ce pairs at 3.82 Å)", "energy_meV_per_magnetic_atom": -22}, {"order": "parallel spins", "energy_meV_per_magnetic_atom": 0}, {"order": "Ce opposed to Cr and Am (spins opposed in none of the Am2–Cr1 pairs at 3.20 Å, none of the Am2–Am3 pairs at 3.84 Å, none of the Cr1–Cr2 pairs at 3.86 Å, none of the Cr2–Cr2 pairs at 3.87 Å, none of the Cr1–Cr1 pairs at 3.87 Å, none of the Am1–Am3 pairs at 3.90 Å and all of the Am1–Ce pairs at 3.82 Å)", "energy_meV_per_magnetic_atom": 4.0}]}, "structure": {"cell": {"a": 5.418, "b": 7.744, "c": 5.477, "beta": 90.19}, "sites": [["Ce", "1a", 0.0062, 0, 0.0176], ["Cr", "2c", 0.0108, 0.2508, 0.5549], ["Cr", "2c", 0.5105, 0.2509, 0.0545], ["Am", "1a", 0.514, 0, 0.5173], ["Am", "1b", 0.0136, 0.5, 0.0915], ["Am", "1b", 0.5073, 0.5, 0.5911], ["O", "1a", 0.0828, 0, 0.5714], ["O", "1a", 0.4423, 0, 0.0686], ["O", "1b", 0.5823, 0.5, 0.0384], ["O", "1b", 0.9391, 0.5, 0.5374], ["O", "2c", 0.2095, 0.287, 0.8553], ["O", "2c", 0.3123, 0.2839, 0.3557], ["O", "2c", 0.7093, 0.2152, 0.7538], ["O", "2c", 0.8114, 0.2158, 0.2552]], "relaxed_in": "r²SCAN+U (U = 1 eV on Ce and 1 eV on Cr)", "starting_structure": "a guess, made by putting other elements into another crystal's structure, with its cell estimated from like compounds, by learned potentials and a fit to DFT's volumes"}, "ground_state": {"method": "r²SCAN+U", "program": "dft", "energy_above_hull_meV_per_atom": 0}, "notes_on_the_results": {"notes": ["By their coarse meshes of k-points, the list's energies can be several meV off.", "The magnetic order is undecided, since the lowest states are too close to rank with confidence. One of them has a net moment of 7.0 μB per formula unit, and the values are for another. Cr and Am spins are opposed in half of the Am3–Cr2 pairs at 3.19 Å and in half of the Am2–Cr1 pairs at 3.19 Å. The pairs of Cr and Am spins that O bridges at over 140° are Cr–O–Cr at 3.85 Å (152 to 157°) and 3.88 Å (157 to 158°), all opposed; and Am–O–Am at 5.27 to 5.48 Å (160 to 168°), all parallel.", "This is the lowest state found from 71 collinear starts. The list's distances and energies, per Ce or Cr or Am atom, are from rougher runs with fewer k-points, on the structure relaxed from parallel spins. With the two compared states relaxed and with the full k-points, this state lies 38 meV per Ce or Cr or Am atom below parallel spins. The list leaves out further states, from −32 up.", "It is a half-metal, with its gap in the minority spin. r²SCAN puts the filled 5f levels of americium too high and the empty ones too low, which can close a gap, and then makes its magnetic order and spin polarisation unreliable.", "The crystal comes out as a metal with its U, which suits insulators: a U favours moments, and an order of charges or orbitals that would open a gap can be missed."]}}